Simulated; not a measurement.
{"defect": "Zr in place of Al", "place": "0.8 Å into the amorphous Al₂O₃ from interface 1, amorphous ZrO₂ under amorphous Al₂O₃", "stack": "amorphous ZrO₂ on amorphous Al₂O₃", "series": ["Zr on the Al site of amorphous Al₂O₃ in a stack of amorphous ZrO₂ on amorphous Al₂O₃, by its depth at interface 1, amorphous ZrO₂ under amorphous Al₂O₃"], "model": "The clean cell has 250 atoms and is 11.0 × 11.0 Å in the plane. It repeats 12 Å of amorphous ZrO₂ and 11 Å of amorphous Al₂O₃, with no vacuum. The periodic stack has 12 Å of amorphous ZrO₂ and 11 Å of amorphous Al₂O₃, with two abrupt interfaces and no hydrogen. Both glasses were melted and quenched together, with walls to keep their cations from mixing, on the learned potential NEP89, and then annealed on the learned potential PET-MAD, while a restraint kept the layers from polarising along the normal. This one was chosen from 8 that r²SCAN relaxed, by their energies, gaps, built-in fields and odd coordinations. It was made with Hf, of which Zr then replaced all. r²SCAN aged it by keeping whichever of 294 local disturbances lowered it, and relaxed its atoms and its period at a fixed area. The glass rearranged a little on that replacement, with atoms moving by up to 1.3 Å. It is one model of many possible local structures.", "method": "Plane-wave PAW DFT in our DFT code, with waves that fade out about a cutoff of 510 eV and end at 561, the one k-point (¼, ¼, ¼) and 0.01 eV of Gaussian smearing. The meta-GGA r²SCAN and the screened hybrid HSE06 each relaxed all the atoms, at a fixed lattice. The learned potential PET-MAD, which knows no charge, relaxed 84 starts near this site and proposed 22 forms. Rough neutral single points, and then the relaxed states' orbitals, suggested which charges could be stable with the Fermi level between about -0.2 and 5.4 eV on HSE06's scale below. No charge past ±4 was tried, nor past ±2 in a cell that differs from the clean one only by an O atom or an added H. r²SCAN relaxed the likeliest forms, and some that were built by rule, with the charge +1, 0, −1 or −2. In each charge that it held, it also relaxed any new form among the lowest two that another learned potential found from those forms and 32 or more distortions. That search had two rounds, whose starts and forms are counted together, repeats included. The second had more and other distortions, and handed up to twice as many forms to r²SCAN. HSE06 relaxed the lowest of them and further starts, with the charge +1, 0, −1 or −2. Each charge's lowest state was then solved again, in every functional, with a free spin and a search for lower electronic states. A charge counts only if it stays at the defect. Its periodic images are removed by this study's own solution of Komsa and Pasquarello's model, with a Gaussian charge and a fitted dipole between layers of calculated permittivity, lined up at the far atoms. As a check, HSE06 relaxed each state again in a cell of twice the area, without that search. A layer's band edges are calculated apart, in the same functional on a k-mesh, and lined up by the potential at its inner atoms. They are the bulk material's, and lack a thin layer's confinement, though a monolayer's are those of the lone sheet. A crystal's have r²SCAN's shift from spin–orbit coupling, which nothing else has, and a glass's lie in the tails of its bands. No energy has vibrations or temperature.", "known_errors": "Against 10 measured levels of dangling bonds at Si and SiC under SiO₂, HSE06 was 0.58 eV off on average (28% of the gap). That failed our check, as it did no better between like cases than predicting no change. On Si its +1/0 levels were on average 0.31 eV too low (28%), and its 0/−1 levels 0.13 eV too high (12%). On SiC those of a C adatom over a second-layer C, which may not be the measured centre, were 2.01 eV too high (62%). Against 46 measured levels of main-group defects in bulk crystals, placed in the middle of such stacks' channels, HSE06 gave a value for 43, and was 0.13 eV off on average (7% of the gap). That missed our marks, but beat predicting no change between like cases. Against 24 measured levels of transition metals placed likewise, HSE06 was 0.18 eV off on average (13% of the gap). That passed our check. Against 9 measured levels in insulators, which are less surely assigned, HSE06 gave a value for 7, and was 0.54 eV off on average (8% of the insulator's calculated gap), mostly too low. That missed our marks, but beat predicting no change between like cases. Against 36 measured valence offsets at insulators, HSE06 was 0.73 eV off on average (36% of their size), mostly too low. That missed our marks, but beat predicting no change between like cases. HSE06's isotropic hyperfine couplings were a median of 22% from 9 measured ones. That missed our marks, but beat predicting no change between like cases. A 4×4 k-mesh moved r²SCAN's formation energies of seven defects by up to 0.03 eV (about 1%) in a stack on Si that is 12 Å wide, and a Si vacancy's by 0.18 eV (about 5%) in one of 11 Å. The search for forms had one round unless the method says two, and it can miss a lower one, above all in a glass. After one round, a harder search put some charge over 0.1 eV lower in r²SCAN in 18 of 70 random defects, by 0.55 eV on average (19% of those formation energies) and up to 1.3. After two, a third round did so in 8 of 50 others, by 0.47 eV on average (23% of those formation energies) and up to 1.0. A state with fewer than two unpaired electrons had our DFT code's light search for lower electronic states, and its standard one lowered none of 180 such states. In 139 defects, VASP's r²SCAN levels on the same structures differed by 0.02 eV on average (0.8% of the first layer's HSE06 gap).", "notes": ["In HSE06's charge +1, 0 and −1 the stack has rebonded well beyond the defect, and an atom over 5 Å away has moved by over 1 Å. Its energy and levels include that rearrangement.", "In HSE06's charge +1, 0 and −1 the atoms that have moved or rebonded reach nearly or right across the cell, so that form may need its own periodic images. A cell of twice the area gave no check of it.", "A level within about 1 eV of an edge of amorphous Al₂O₃ may be that of a carrier which the glass traps by itself, beside the defect."], "conventions": "Edges, levels and orbitals count from each functional's own valence edge of amorphous ZrO₂, where that layer comes nearest to the defect. A formation energy has the Fermi level there, and exchanges atoms with hcp Zr and fcc Al. A solid element has its r²SCAN structure, a dense k-mesh, and no spin unless it's Cr, Mn, Fe, Co or Ni. A hybrid's energy for a metal is a doubtful zero, as the program often warned there of an unstable state, and its search lowered Co and Ni by 0.1 to 0.3 eV an atom. Atoms keep their numbers in the clean stack. The near atoms' places count from the defect's centre, with z across the layers. Each is at its periodic image nearest that, so a bond may cross the cell's edge. An IAO charge is an atom's charge in our DFT code's intrinsic atomic orbitals. A distortion includes any shift of whole layers against each other, which so small a cell can exaggerate.", "the_site_in_the_clean_stack_in_HSE06": {"atoms": [{"atom": "Al156", "bonds_angstrom": ["O 1.764", "O 1.797", "O 1.807", "O 1.828", "O 1.888"], "iao_charge": 1.18}]}, "band_edges_eV": {"HSE06": {"amorphous ZrO₂": {"valence": 0.0, "conduction": 5.06}, "amorphous Al₂O₃": {"valence": -0.02, "conduction": 5.41}}, "HISS": {"amorphous ZrO₂": {"valence": 0.0, "conduction": 5.85}, "amorphous Al₂O₃": {"valence": -0.1, "conduction": 6.41}}, "TASK": {"amorphous ZrO₂": {"valence": 0.0, "conduction": 4.67}, "amorphous Al₂O₃": {"valence": 0.05, "conduction": 6.17}}, "r²SCAN": {"amorphous ZrO₂": {"valence": 0.0, "conduction": 3.99}, "amorphous Al₂O₃": {"valence": 0.06, "conduction": 4.44}}}, "lowest held charges as the Fermi level rises through the gap of amorphous ZrO₂": {"HSE06": ["+1", "0", "−1"], "HISS": ["+1", "0", "−1"], "TASK": ["+1", "−1"], "r²SCAN": ["+1", "0", "−1"]}, "charge_transition_levels": [{"charges": "+1/0", "eV": {"HSE06": 4.29, "HISS": 4.84, "TASK": 4.01, "r²SCAN": 3.52}, "against amorphous ZrO₂": {"in the gap": ["HSE06", "HISS", "TASK", "r²SCAN"]}, "in_HSE06": {"both_charges_can_be_the_lowest": true, "mass_weighted_distortion_angstrom_root_u": 5.1, "note": "The two charges differ in their bonds, so the distortion and any relaxation energy include that rebonding, which may have a barrier.", "from the edges of amorphous ZrO₂, eV": {"over_valence": 4.29, "under_conduction": 0.77}, "from the edges of amorphous Al₂O₃, eV": {"over_valence": 4.31, "under_conduction": 1.13}, "at the fixed atoms of charge 0": {"vertical_level_eV": 2.86, "relaxation_energy_eV": 1.43}}}, {"charges": "0/−1", "eV": {"HSE06": 4.42, "HISS": 5.21, "TASK": 3.92, "r²SCAN": 3.58}, "against amorphous ZrO₂": {"in the gap": ["HSE06", "HISS", "TASK", "r²SCAN"]}, "in_HSE06": {"both_charges_can_be_the_lowest": true, "mass_weighted_distortion_angstrom_root_u": 11.6, "note": "The two charges differ in their bonds, so the distortion and any relaxation energy include that rebonding, which may have a barrier.", "from the edges of amorphous ZrO₂, eV": {"over_valence": 4.42, "under_conduction": 0.64}, "from the edges of amorphous Al₂O₃, eV": {"over_valence": 4.44, "under_conduction": 0.99}}}], "U = E(q+1) + E(q−1) − 2E(q), in eV, by q": {"0": {"HSE06": 0.13, "HISS": 0.38, "TASK": -0.1, "r²SCAN": 0.06}}, "charge_states": [{"charge": "+1", "formation_energy_eV": {"HSE06": -3.58, "HISS": -4.04, "r²SCAN": -2.9}, "in_HSE06": {"net_spin_moment_mu_B": 0, "atoms": [{"atom": "Zr251", "bonds_angstrom": {"O245": 1.966, "O74": 2.049, "O110": 2.051, "O208": 2.059, "O44": 2.257, "O107": 2.358}, "iao_charge": 1.64}, {"atom": "Zr6", "bonds_angstrom": {"O90": 1.966, "O57": 2.097, "O213": 2.119, "O77": 2.123, "O194": 2.125, "O43": 2.344}, "iao_charge": 1.59, "iao_charge_in_the_clean_stack": 1.59}, {"atom": "O234", "bonds_angstrom": {"Zr21": 2.012, "Zr14": 2.056, "Zr19": 2.539}, "bond_angles_degrees": [96.4, 107.1, 130.2], "iao_charge": -0.8, "iao_charge_in_the_clean_stack": -0.82}, {"atom": "Zr13", "bonds_angstrom": {"O88": 2.036, "O118": 2.049, "O66": 2.08, "O44": 2.125, "O83": 2.2, "O216": 2.201}, "iao_charge": 1.63, "iao_charge_in_the_clean_stack": 1.67}, {"atom": "O74", "bonds_angstrom": {"Al155": 2.021, "Zr39": 2.022, "Zr251": 2.049}, "bond_angles_degrees": [101.3, 105.7, 129.6], "iao_charge": -0.76, "iao_charge_in_the_clean_stack": -0.8}, {"atom": "Zr22", "bonds_angstrom": {"O64": 2.0, "O41": 2.026, "O244": 2.042, "O83": 2.109, "O82": 2.162, "O94": 2.294}, "iao_charge": 1.64, "iao_charge_in_the_clean_stack": 1.67}, {"atom": "O117", "bonds_angstrom": {"Al148": 1.737, "Zr12": 2.099, "Zr27": 2.156}, "bond_angles_degrees": [95.0, 107.1, 121.5], "iao_charge": -0.84, "iao_charge_in_the_clean_stack": -0.8}, {"atom": "Zr27", "bonds_angstrom": {"O53": 2.02, "O215": 2.065, "O103": 2.105, "O117": 2.156, "O110": 2.17, "O93": 2.238, "O192": 2.549}, "iao_charge": 1.61, "iao_charge_in_the_clean_stack": 1.65}], "new_bonds_angstrom": {"Zr12–O117": 2.1, "Zr19–O234": 2.54, "Zr22–O83": 2.11, "Zr22–O94": 2.29, "O44–Zr251": 2.26, "O74–Al155": 2.02, "O74–Zr251": 2.05, "O95–Al124": 2.04, "O107–Zr251": 2.36, "O110–Zr251": 2.05, "O115–Al126": 2.07, "O119–Al149": 1.92, "Al123–O245": 1.92, "Al130–O178": 1.93, "Al158–O238": 1.83, "Al159–O224": 2.0, "Al168–O208": 2.03, "O208–Zr251": 2.06, "O245–Zr251": 1.97}, "broken_bonds_angstrom": {"Zr6–O234": 2.92, "Zr13–O74": 3.19, "Zr22–O117": 3.14, "Zr27–O44": 3.13, "Zr28–O90": 2.85, "Zr39–O178": 3.33, "O95–Al155": 2.43, "Al123–O201": 2.83, "Al130–O243": 2.71, "Al158–O245": 3.75, "Al159–O208": 3.95}, "largest_move_of_a_host_atom_angstrom": {"within 5 Å": 1.49, "beyond": 1.34}, "included_correction_for_periodic_images_eV": 0.07, "near_atoms_angstrom": {"Zr251": [-0.13, -0.17, 0.18], "O245": [0.15, 1.67, 0.83], "O208": [1.72, -0.93, 0.65], "O110": [-0.03, -1.65, -1.24], "O44": [-0.89, 0.84, -1.7], "O74": [-2.11, -0.71, 0.12], "O107": [-0.72, -1.65, 1.91], "Al148": [1.59, -2.43, -0.4], "Al159": [-0.43, 1.74, 2.61], "Zr15": [0.51, 2.27, -2.29], "O103": [1.61, 0.57, -2.83], "O205": [0.47, 0.35, 3.26], "Zr39": [-2.28, -2.0, -1.43], "Al155": [-2.5, -0.99, 2.08], "O95": [-2.19, 1.41, 2.33], "O221": [1.71, 2.98, -0.72], "Al169": [0.6, -1.5, 3.17], "Zr27": [0.78, -1.33, -3.23], "O117": [2.32, -2.13, -1.95], "Zr13": [-2.89, 1.31, -2.23], "O66": [-2.06, 3.17, -1.81], "O192": [-1.66, -2.05, -3.38], "O88": [-4.13, 1.42, -0.62], "O83": [-3.77, -0.67, -2.56], "O93": [0.53, -3.55, -3.2], "O244": [4.76, -0.94, 0.07], "O82": [4.43, 0.94, -1.86], "O94": [-4.32, -2.47, -0.79], "O216": [-2.48, 0.76, -4.32], "O215": [0.05, -0.62, -5.02], "O53": [2.3, -1.99, -4.38], "Zr12": [2.82, -3.71, -3.24], "Zr22": [5.26, -1.06, -1.9], "Zr19": [-3.13, -1.25, -4.73], "O118": [-4.01, 2.64, -3.32], "O41": [4.58, -0.65, -3.77], "O64": [4.69, -2.9, -2.42], "O77": [3.22, 0.33, -5.67], "Zr14": [-4.13, 2.27, -5.37], "O213": [4.83, 2.17, -4.84], "O90": [2.59, 3.14, -6.31], "O234": [-4.59, 0.38, -6.03], "Zr6": [4.06, 1.93, -6.8], "O57": [2.72, 1.05, -8.15], "Zr21": [-4.31, -0.46, -7.84], "O194": [-5.13, 3.01, -7.07], "O43": [5.3, 0.98, -8.55]}}, "higher_forms_without_the_electronic_search": {"r²SCAN": [{"eV_higher": 0.28, "net_spin_moment_mu_B": 0, "new_bonds_angstrom": {"Zr9–O237": 2.28, "Zr12–O117": 2.18, "Zr19–O234": 2.6, "Zr22–O83": 2.1, "Zr22–O94": 2.33, "O44–Zr251": 2.13, "O74–Zr251": 2.01, "O107–Zr251": 2.36, "O110–Zr251": 2.05, "O115–Al126": 2.08, "O119–Al149": 1.92, "Al130–O178": 1.95, "Al159–O224": 1.94, "Al169–O208": 2.15, "O208–Zr251": 2.07, "O245–Zr251": 2.1}, "broken_bonds_angstrom": {"Zr7–O52": 3.09, "Zr22–O117": 3.19, "Zr27–O44": 2.92, "Zr28–O90": 2.98, "Zr36–O237": 3.21, "Zr39–O178": 3.41, "O86–Al161": 2.6, "Al128–O241": 2.35, "Al130–O243": 2.82, "Al159–O208": 3.67}}, {"eV_higher": 0.4, "net_spin_moment_mu_B": 0, "new_bonds_angstrom": {"Zr12–O117": 2.18, "Zr19–O234": 2.46, "Zr22–O83": 2.1, "Zr22–O94": 2.35, "O44–Zr251": 2.14, "O74–Zr251": 2.01, "O95–Al124": 2.28, "O107–Zr251": 2.36, "O110–Zr251": 2.05, "O115–Al126": 2.09, "O119–Al149": 1.92, "Al130–O178": 1.96, "Al159–O224": 1.92, "Al169–O208": 2.16, "O208–Zr251": 2.06, "O245–Zr251": 2.1}, "broken_bonds_angstrom": {"Zr6–O234": 2.96, "Zr22–O117": 3.13, "Zr27–O44": 2.91, "Zr28–O90": 2.87, "Zr39–O178": 3.39, "Al128–O241": 2.36, "Al130–O243": 2.85, "Al159–O208": 3.67}}, {"eV_higher": 0.56, "net_spin_moment_mu_B": 0, "new_bonds_angstrom": {"Zr2–O100": 2.72, "Zr12–O117": 2.16, "Zr22–O83": 2.09, "Zr22–O94": 2.28, "Zr33–O53": 2.61, "Zr40–O111": 2.25, "O44–Zr251": 2.14, "O74–Zr251": 2.17, "O110–Zr251": 2.18, "O115–Al126": 2.12, "O119–Al149": 1.93, "Al159–O224": 1.95, "O208–Zr251": 2.01, "O221–Zr251": 2.16, "O245–Zr251": 2.11}, "broken_bonds_angstrom": {"Zr2–O221": 3.27, "Zr15–O66": 3.03, "Zr22–O117": 3.12, "Zr40–O50": 3.64, "Zr40–O226": 3.32, "Al128–O241": 2.43, "Al159–O208": 3.67}}, {"eV_higher": 1.0, "net_spin_moment_mu_B": 0, "new_bonds_angstrom": {"Zr17–O66": 2.37, "Zr36–O52": 2.4, "Zr39–O85": 2.33, "O44–Zr251": 2.03, "O74–Al132": 1.92, "O74–Zr251": 2.04, "O110–Zr251": 2.12, "O178–Zr251": 2.54, "O208–Zr251": 2.12, "O220–Zr251": 2.51, "O245–Zr251": 2.03}, "broken_bonds_angstrom": {"Zr2–O50": 3.11, "Zr7–O52": 3.5, "Zr13–O66": 3.53, "Zr17–O81": 3.18, "Zr20–O194": 2.87, "Zr27–O44": 3.18, "Zr36–O184": 3.17, "Zr39–O83": 3.39}}, {"eV_higher": 1.13, "net_spin_moment_mu_B": 0, "new_bonds_angstrom": {"Zr40–O111": 2.48, "O44–Zr251": 2.06, "O74–Zr251": 2.03, "O110–Zr251": 2.23, "Al124–O245": 1.96, "Al133–O232": 2.03, "O208–Zr251": 2.03, "O221–Zr251": 2.1, "O245–Zr251": 2.1}, "broken_bonds_angstrom": {"Zr2–O221": 3.62, "Zr40–O50": 3.6, "Al124–O232": 2.44, "Al159–O245": 3.06}}, {"eV_higher": 1.26, "net_spin_moment_mu_B": 0, "new_bonds_angstrom": {"Zr2–O100": 2.28, "Zr22–O53": 2.38, "Zr40–O111": 2.24, "O44–Zr251": 2.03, "O74–Zr251": 2.02, "O110–Zr251": 2.21, "O115–Al126": 2.09, "O208–Zr251": 2.0, "O221–Zr251": 2.14, "O245–Zr251": 2.02}, "broken_bonds_angstrom": {"Zr2–O221": 3.21, "Zr15–O66": 3.07, "Zr17–O93": 3.03, "Zr40–O50": 3.66, "Zr40–O226": 3.14, "O96–Al146": 2.93, "O100–Al172": 2.7}}]}}, {"charge": "0", "formation_energy_eV": {"HSE06": 0.71, "HISS": 0.79, "r²SCAN": 0.62}, "in_HSE06": {"net_spin_moment_mu_B": 1, "atoms": [{"atom": "Zr251", "bonds_angstrom": {"O245": 1.959, "O208": 2.088, "O74": 2.114, "O110": 2.115, "O44": 2.239}, "iao_charge": 1.42}, {"atom": "Zr15", "bonds_angstrom": {"O179": 2.069, "O103": 2.075, "O44": 2.133, "O221": 2.137, "O50": 2.174, "O226": 2.408}, "iao_charge": 1.51, "iao_charge_in_the_clean_stack": 1.63}, {"atom": "Zr13", "bonds_angstrom": {"O88": 2.031, "O118": 2.056, "O44": 2.06, "O66": 2.07, "O83": 2.201, "O216": 2.234}, "iao_charge": 1.61, "iao_charge_in_the_clean_stack": 1.67}, {"atom": "O74", "bonds_angstrom": {"Al155": 1.973, "Zr39": 2.009, "Zr251": 2.114}, "bond_angles_degrees": [104.9, 111.4, 124.9], "iao_charge": -0.77, "iao_charge_in_the_clean_stack": -0.8}, {"atom": "Zr22", "bonds_angstrom": {"O64": 1.996, "O41": 2.036, "O244": 2.047, "O83": 2.11, "O82": 2.169, "O94": 2.27}, "iao_charge": 1.64, "iao_charge_in_the_clean_stack": 1.67}, {"atom": "O117", "bonds_angstrom": {"Al148": 1.745, "Zr12": 2.081, "Zr27": 2.159}, "bond_angles_degrees": [95.4, 105.8, 122.9], "iao_charge": -0.83, "iao_charge_in_the_clean_stack": -0.8}, {"atom": "Zr27", "bonds_angstrom": {"O53": 2.024, "O215": 2.074, "O103": 2.096, "O110": 2.143, "O117": 2.159, "O93": 2.228, "O192": 2.569}, "iao_charge": 1.6, "iao_charge_in_the_clean_stack": 1.65}, {"atom": "O44", "bonds_angstrom": {"Zr13": 2.06, "Zr15": 2.133, "Zr251": 2.239}, "bond_angles_degrees": [93.0, 119.7, 131.5], "iao_charge": -0.81, "iao_charge_in_the_clean_stack": -0.84}], "new_bonds_angstrom": {"Zr12–O117": 2.08, "Zr22–O83": 2.11, "Zr22–O94": 2.27, "O44–Zr251": 2.24, "O74–Al155": 1.97, "O74–Zr251": 2.11, "O95–Al124": 1.96, "O110–Zr251": 2.12, "O115–Al126": 2.06, "O119–Al149": 1.93, "Al123–O245": 1.9, "Al130–O178": 1.89, "Al158–O238": 1.83, "Al159–O224": 2.05, "Al168–O208": 1.97, "O208–Zr251": 2.09, "O245–Zr251": 1.96}, "broken_bonds_angstrom": {"Zr13–O74": 3.29, "Zr22–O117": 3.14, "Zr27–O44": 3.11, "Zr39–O178": 3.36, "O95–Al155": 2.67, "Al123–O201": 2.8, "Al127–O178": 2.4, "Al130–O243": 2.81, "Al158–O245": 3.65, "Al159–O208": 4.0}, "largest_move_of_a_host_atom_angstrom": {"within 5 Å": 1.51, "beyond": 1.35}, "hirshfeld_spins": {"Zr251": 0.46, "Zr15": 0.27}, "hyperfine_couplings_MHz": [{"atom": "Zr251", "isotope": "Zr-91", "isotropic": -247.1, "principal_values": [-269.7, -245.5, -225.9]}, {"atom": "Zr15", "isotope": "Zr-91", "isotropic": -25.2, "principal_values": [-54.5, -15.1, -6.2]}, {"atom": "O44", "isotope": "O-17", "isotropic": -9.8, "principal_values": [-17.6, -6.4, -5.4]}, {"atom": "O103", "isotope": "O-17", "isotropic": -10.2, "principal_values": [-16.7, -7.0, -6.9]}], "localised_orbitals": [{"eV": 3.3, "spin": "up", "filling": 1.0, "share_on_the_near_atoms": 0.91, "largest_shares": {"Zr251": 0.4, "Zr15": 0.21, "O44": 0.07}}], "included_correction_for_periodic_images_eV": 0.0, "near_atoms_angstrom": {"Zr251": [0.0, 0.0, 0.0], "O245": [0.09, 1.77, 0.83], "O208": [1.77, -0.92, 0.63], "O74": [-1.99, -0.7, 0.16], "O110": [0.02, -1.69, -1.27], "O44": [-0.98, 0.77, -1.86], "O107": [-0.76, -1.87, 2.03], "Al148": [1.6, -2.42, -0.4], "Al159": [-0.47, 1.77, 2.58], "Zr15": [0.61, 2.14, -2.26], "Zr39": [-2.21, -1.98, -1.37], "O205": [0.4, 0.33, 3.24], "Al155": [-2.46, -1.09, 2.04], "O103": [1.68, 0.5, -2.95], "O221": [1.76, 3.0, -0.69], "Al169": [0.56, -1.54, 3.17], "O95": [-2.22, 1.55, 2.34], "Zr27": [0.8, -1.38, -3.24], "O117": [2.35, -2.17, -1.96], "Zr13": [-2.92, 1.31, -2.26], "O66": [-2.13, 3.17, -1.78], "O192": [-1.65, -2.13, -3.35], "O88": [-4.13, 1.39, -0.62], "O83": [-3.74, -0.7, -2.57], "O179": [-0.02, 2.28, -4.23], "O244": [4.77, -0.92, 0.08], "O93": [0.58, -3.6, -3.24], "O82": [4.45, 0.93, -1.87], "O94": [-4.3, -2.45, -0.77], "O215": [-0.01, -0.68, -5.02], "O50": [0.7, 4.27, -2.65], "O216": [-2.56, 0.73, -4.38], "O226": [2.59, 2.94, -3.38], "O53": [2.33, -2.03, -4.4], "Zr12": [2.87, -3.74, -3.23], "Zr22": [5.29, -1.07, -1.89], "O118": [-4.01, 2.65, -3.37], "O41": [4.62, -0.68, -3.77], "O64": [4.72, -2.91, -2.41]}}, "higher_forms_without_the_electronic_search": {"HSE06": [{"eV_higher": 0.23, "net_spin_moment_mu_B": 1, "new_bonds_angstrom": {"Zr9–O237": 2.29, "Zr12–O117": 2.14, "Zr19–O234": 2.59, "Zr22–O83": 2.09, "Zr22–O94": 2.3, "O44–Zr251": 2.15, "O74–Zr251": 2.08, "O107–Zr251": 2.57, "O110–Zr251": 2.07, "O115–Al126": 2.07, "O119–Al149": 1.92, "Al130–O178": 1.95, "Al159–O224": 1.96, "Al169–O208": 2.06, "O208–Zr251": 2.16, "O245–Zr251": 2.09}, "broken_bonds_angstrom": {"Zr22–O117": 3.24, "Zr27–O44": 2.9, "Zr28–O90": 2.95, "Zr36–O237": 3.21, "Zr39–O178": 3.39, "O86–Al161": 2.64, "Al128–O241": 2.38, "Al130–O243": 2.72, "Al159–O208": 3.71}}], "r²SCAN": [{"eV_higher": 0.17, "net_spin_moment_mu_B": 1, "new_bonds_angstrom": {"Zr9–O237": 2.29, "Zr12–O117": 2.16, "Zr19–O234": 2.59, "Zr22–O83": 2.1, "Zr22–O94": 2.3, "O44–Zr251": 2.17, "O74–Zr251": 2.09, "O107–Zr251": 2.52, "O110–Zr251": 2.06, "O115–Al126": 2.06, "O119–Al149": 1.92, "Al130–O178": 1.95, "Al159–O224": 1.97, "Al169–O208": 2.08, "O208–Zr251": 2.23, "O245–Zr251": 2.1}, "broken_bonds_angstrom": {"Zr7–O52": 3.09, "Zr22–O117": 3.17, "Zr28–O90": 2.95, "Zr36–O237": 3.18, "Zr39–O178": 3.37, "O86–Al161": 2.61, "Al130–O243": 2.72, "Al159–O208": 3.79}}, {"eV_higher": 0.29, "net_spin_moment_mu_B": 1, "new_bonds_angstrom": {"Zr12–O117": 2.14, "Zr19–O234": 2.56, "Zr22–O83": 2.07, "Zr22–O94": 2.29, "Zr33–O53": 2.81, "O44–Zr251": 2.15, "O74–Zr251": 2.15, "O110–Zr251": 2.11, "O115–Al126": 2.17, "O119–Al149": 1.94, "Al159–O224": 2.01, "O208–Zr251": 2.01, "O245–Zr251": 2.09}, "broken_bonds_angstrom": {"Zr6–O234": 2.88, "Zr22–O117": 3.15, "Al128–O241": 2.36, "Al159–O208": 3.66}}, {"eV_higher": 0.65, "net_spin_moment_mu_B": 1, "new_bonds_angstrom": {"Zr2–O100": 2.62, "Zr12–O117": 2.19, "Zr19–O215": 2.68, "Zr22–O83": 2.1, "Zr22–O94": 2.27, "Zr33–O53": 2.5, "Zr40–O111": 2.35, "O44–Zr251": 2.26, "O74–Zr251": 2.21, "O110–Zr251": 2.13, "O115–Al126": 2.07, "O119–Al149": 1.92, "Al159–O224": 1.97, "Al168–O208": 2.12, "Al169–O208": 2.15, "O208–Zr251": 2.27, "O221–Zr251": 2.23, "O245–Zr251": 2.18}, "broken_bonds_angstrom": {"Zr2–O221": 3.21, "Zr15–O66": 3.07, "Zr22–O117": 3.05, "Zr40–O50": 3.58, "Zr40–O226": 3.21, "Al128–O241": 2.42, "Al159–O208": 3.84}}, {"eV_higher": 1.09, "net_spin_moment_mu_B": 1, "new_bonds_angstrom": {"O44–Zr251": 2.07, "O74–Zr251": 2.01, "O110–Zr251": 2.12, "O208–Zr251": 2.03, "O245–Zr251": 2.0}}, {"eV_higher": 1.43, "net_spin_moment_mu_B": 1, "new_bonds_angstrom": {"Zr22–O53": 2.36, "Zr40–O111": 2.58, "O44–Zr251": 2.07, "O50–Al123": 2.07, "O74–Zr251": 2.03, "O110–Zr251": 2.21, "Al124–O245": 1.89, "Al133–O232": 2.0, "Al155–Zr251": 3.33, "O208–Zr251": 2.09, "O221–Zr251": 2.02, "O245–Zr251": 2.16}, "broken_bonds_angstrom": {"Zr2–O221": 4.0, "Zr17–O93": 3.2, "Zr40–O50": 4.23, "Al124–O232": 2.5, "Al159–O245": 3.03}}]}}, {"charge": "−1", "formation_energy_eV": {"HSE06": 5.13, "HISS": 6.0, "r²SCAN": 4.2}, "in_HSE06": {"net_spin_moment_mu_B": 0, "atoms": [{"atom": "Zr251", "bonds_angstrom": {"O110": 1.993, "O245": 2.006, "O74": 2.007, "O44": 2.134, "O208": 2.28, "O107": 2.282}, "iao_charge": 1.61}, {"atom": "Zr6", "bonds_angstrom": {"O90": 1.973, "O213": 2.109, "O77": 2.114, "O57": 2.117, "O194": 2.122, "O43": 2.326}, "iao_charge": 1.58, "iao_charge_in_the_clean_stack": 1.59}, {"atom": "O234", "bonds_angstrom": {"Zr21": 2.003, "Zr14": 2.041, "Zr19": 2.505}, "bond_angles_degrees": [96.4, 105.8, 130.5], "iao_charge": -0.79, "iao_charge_in_the_clean_stack": -0.82}, {"atom": "Zr7", "bonds_angstrom": {"O249": 2.032, "O84": 2.045, "O102": 2.065, "O207": 2.186, "O193": 2.197, "O109": 2.277, "O114": 2.662}, "iao_charge": 1.58, "iao_charge_in_the_clean_stack": 1.57}, {"atom": "O52", "bonds_angstrom": {"Zr9": 2.026, "Zr5": 2.049, "Zr16": 2.238}, "bond_angles_degrees": [105.4, 108.5, 146.0], "iao_charge": -0.78, "iao_charge_in_the_clean_stack": -0.8}, {"atom": "Zr22", "bonds_angstrom": {"O64": 1.989, "O41": 2.043, "O244": 2.072, "O83": 2.095, "O82": 2.169, "O94": 2.232}, "iao_charge": 1.61, "iao_charge_in_the_clean_stack": 1.67}, {"atom": "O117", "bonds_angstrom": {"Al148": 1.758, "Zr12": 2.113, "Zr27": 2.162}, "bond_angles_degrees": [94.4, 106.7, 121.7], "iao_charge": -0.84, "iao_charge_in_the_clean_stack": -0.8}, {"atom": "Zr27", "bonds_angstrom": {"O53": 2.03, "O215": 2.079, "O103": 2.116, "O117": 2.162, "O110": 2.177, "O93": 2.252, "O192": 2.421}, "iao_charge": 1.61, "iao_charge_in_the_clean_stack": 1.65}], "new_bonds_angstrom": {"Zr12–O117": 2.11, "Zr19–O234": 2.51, "Zr21–O250": 2.81, "Zr22–O83": 2.09, "Zr22–O94": 2.23, "O44–Zr251": 2.13, "O74–Zr251": 2.01, "O107–Zr251": 2.28, "O110–Zr251": 1.99, "O115–Al126": 2.07, "O119–Al149": 1.93, "Al123–O245": 1.94, "Al130–O178": 1.97, "Al158–O238": 1.83, "Al159–O224": 2.07, "Al168–O208": 2.15, "Al169–O208": 2.06, "O208–Zr251": 2.28, "O245–Zr251": 2.01}, "broken_bonds_angstrom": {"Zr6–O234": 2.96, "Zr7–O52": 3.13, "Zr22–O117": 3.11, "Zr27–O44": 3.0, "Zr39–O178": 3.37, "Al123–O201": 2.74, "Al158–O245": 3.67, "Al159–O208": 3.69}, "largest_move_of_a_host_atom_angstrom": {"within 5 Å": 1.39, "beyond": 1.28}, "localised_orbitals": [{"eV": 3.73, "spin": "both", "filling": 1.0, "share_on_the_near_atoms": 0.27, "largest_shares": {"Zr39": 0.24, "Zr24": 0.2, "Zr19": 0.12, "O106": 0.06}}], "included_correction_for_periodic_images_eV": -0.03, "near_atoms_angstrom": {"Zr251": [-0.36, -0.1, 0.05], "O245": [0.11, 1.7, 0.79], "O110": [-0.01, -1.63, -1.18], "O208": [1.54, -0.97, 0.95], "O44": [-0.75, 0.88, -1.81], "O74": [-2.3, -0.45, -0.35], "O107": [-0.83, -1.45, 1.83], "Al148": [1.51, -2.34, -0.31], "Al159": [-0.36, 1.75, 2.56], "Al169": [0.83, -1.33, 2.85], "O205": [0.63, 0.48, 3.23], "Zr15": [0.62, 2.3, -2.34], "O103": [1.66, 0.56, -2.89], "O95": [-2.07, 1.21, 2.43], "Al155": [-2.51, -0.78, 2.3], "Zr27": [0.74, -1.32, -3.2], "O221": [1.73, 3.03, -0.72], "O117": [2.27, -2.07, -1.87], "Zr39": [-2.49, -2.16, -1.59], "O192": [-1.58, -1.96, -3.42], "O83": [-3.88, -0.57, -2.6], "O93": [0.5, -3.56, -3.13], "O244": [4.71, -0.84, 0.13], "O82": [4.39, 0.95, -1.87], "O94": [-4.43, -2.38, -0.68], "O215": [0.12, -0.62, -5.05], "O53": [2.28, -2.01, -4.32], "Zr12": [2.81, -3.68, -3.14], "Zr22": [5.21, -1.05, -1.87], "Zr19": [-3.26, -1.32, -4.63], "O64": [4.6, -2.89, -2.34], "O41": [4.58, -0.69, -3.78], "O77": [3.25, 0.31, -5.7], "Zr14": [-4.09, 2.16, -5.3], "O213": [4.84, 2.17, -4.85], "O90": [2.56, 3.11, -6.33], "O234": [-4.61, 0.3, -5.97], "Zr6": [4.06, 1.93, -6.8], "Zr16": [-2.26, -3.22, -7.28], "Zr9": [-4.86, -4.26, -5.25], "O57": [2.71, 1.04, -8.16], "Zr21": [-4.3, -0.57, -7.75], "O114": [4.73, -1.46, -7.74], "O194": [-5.11, 2.96, -7.08], "O52": [-4.01, -4.6, -7.05], "O84": [-3.72, -2.38, -8.54], "O43": [5.3, 0.92, -8.49], "O249": [4.51, -4.37, -8.36], "Zr5": [-5.18, 4.98, -7.95], "Zr7": [-5.32, -3.19, -9.52], "O102": [5.25, -1.32, -10.29], "O207": [-4.2, -5.05, -9.78], "O109": [-4.13, -2.99, -11.45], "O193": [4.62, -4.15, -11.19]}}, "higher_forms_without_the_electronic_search": {"r²SCAN": [{"eV_higher": 0.39, "net_spin_moment_mu_B": 0, "new_bonds_angstrom": {"Zr12–O117": 2.11, "Zr22–O83": 2.12, "Zr22–O94": 2.27, "O44–Zr251": 2.29, "O74–Al155": 1.93, "O74–Zr251": 2.18, "O95–Al124": 1.96, "O110–Zr251": 2.15, "O115–Al126": 2.04, "O119–Al149": 1.93, "Al123–O245": 1.89, "Al130–O178": 1.86, "Al158–O238": 1.84, "Al159–O224": 2.11, "Al168–O208": 1.94, "O208–Zr251": 2.1, "O245–Zr251": 1.97}, "broken_bonds_angstrom": {"Zr13–O74": 3.3, "Zr15–O66": 3.02, "Zr22–O117": 3.08, "Zr27–O44": 2.94, "Zr39–O178": 3.37, "O95–Al155": 2.69, "Al123–O201": 2.69, "Al127–O178": 2.47, "Al130–O243": 2.85, "Al158–O245": 3.53, "Al159–O208": 3.99}}, {"eV_higher": 0.54, "net_spin_moment_mu_B": 0, "new_bonds_angstrom": {"Zr12–O117": 2.12, "Zr22–O83": 2.07, "Zr22–O94": 2.29, "Zr33–O53": 2.56, "O44–Zr251": 2.18, "O74–Zr251": 2.2, "O110–Zr251": 2.16, "O115–Al126": 2.16, "O119–Al149": 1.94, "Al159–O224": 2.04, "O208–Zr251": 2.04, "O245–Zr251": 2.08}, "broken_bonds_angstrom": {"Zr22–O117": 3.19, "Al128–O241": 2.37, "Al159–O208": 3.6}}, {"eV_higher": 1.22, "net_spin_moment_mu_B": 0, "new_bonds_angstrom": {"O44–Zr251": 2.1, "O74–Zr251": 2.07, "O110–Zr251": 2.14, "O208–Zr251": 2.05, "O245–Zr251": 2.0}}, {"eV_higher": 1.58, "net_spin_moment_mu_B": 0, "new_bonds_angstrom": {"O44–Zr251": 2.12, "O74–Zr251": 2.14, "O110–Zr251": 2.28, "Al124–O245": 1.96, "Al133–O232": 2.0, "O208–Zr251": 2.06, "O221–Zr251": 2.28, "O245–Zr251": 2.15}, "broken_bonds_angstrom": {"Zr2–O221": 3.05, "Zr40–O50": 3.21, "O116–Al123": 2.37, "Al124–O232": 2.45, "Al159–O245": 3.0}}]}}], "to_add_to_HSE06's_formation_energies_eV": {"with Zr from amorphous ZrO₂ that is in equilibrium with the element O": 10.32, "with Al from amorphous Al₂O₃ that is in equilibrium with the element O": -7.49}, "charges_tried_and_not_held": {"HSE06": {"−2": "an electron lay in the stack's own empty states, wholly or in part"}, "r²SCAN": {"−2": "an electron lay in the stack's own empty states, wholly or in part"}}, "agreement_of_the_functionals": {"formation_energies_of_one_sign": "3 of 3"}, "run_times": ["r²SCAN relaxation in our DFT code, 25 runs (250 atoms): 46 to 1,275 s each on 16 vCPUs (AMD EPYC, AMD EPYC 9755, Intel Xeon, Intel Xeon 6975P-C).", "search of the defect's forms with the learned potential PET-MAD, 2 runs (250 atoms): 611 to 717 s each on 16 vCPUs (AMD EPYC).", "r²SCAN single point with a search for lower states in our DFT code, 4 runs (250 atoms): 138 to 1,477 s each on 16 vCPUs (AMD EPYC, Intel Xeon).", "r²SCAN rough single points on the proposed forms in our DFT code, 6 runs (250 atoms): 76 to 501 s each on 16 vCPUs (AMD EPYC, Intel Xeon).", "relaxations with a learned potential, and not DFT, 6 runs (250 atoms): 9 to 22 s each on one shared H100.", "r²SCAN relaxation in our DFT code, 5 runs (250 atoms): 15 to 28 s each on one H100.", "r²SCAN single point with a search for lower states in our DFT code, 3 runs (250 atoms): 14 to 43 s each on one H100.", "HSE06 relaxation in our DFT code (250 atoms): 357 s on 16 vCPUs (AMD EPYC).", "HSE06 single point with a search for lower states in our DFT code (250 atoms): 613 s on 32 vCPUs (AMD EPYC).", "HSE06 relaxation in our DFT code, 9 runs (250 to 500 atoms): 17 to 122 s each on one H100.", "HSE06 single point with a search for lower states in our DFT code, 5 runs (250 atoms): 36 to 62 s each on one H100.", "HISS single point with a search for lower states in our DFT code, 3 runs (250 atoms): 55 to 126 s each on one H100.", "HISS single point with a search for lower states in our DFT code (250 atoms): 638 s on 32 vCPUs (AMD EPYC).", "TASK single point with a search for lower states in our DFT code, 3 runs (250 atoms): 13 to 33 s each on one H100.", "TASK single point with a search for lower states in our DFT code (250 atoms): 159 s on 16 vCPUs (AMD EPYC)."]}